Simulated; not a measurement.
{"material": "amorphous SiO₂/largely crystalline HfO₂ with an oxide layer of 50% Cs and 50% Tl", "family": "dipole layers between amorphous silica and largely crystalline hafnia", "design": {"dopant": "Tl", "codopant": "Cs", "share": 50}, "added_cations_1e14_per_cm2": {"Cs": 3.63, "Tl": 3.63}, "method": "Learned potentials made this structure. NEP89 quenched the two films, and PET-MAD relaxed them, and then, with every mass set to 25 u, melted the middle of the stack at 5000 K, held it at 3200 K for 4.5 ps, cooled it to 1400 K in 9 ps and then to 100 K, and relaxed it. r²SCAN at 500 eV (PAW, Γ point, dipole correction) then relaxed it for up to 12 steps, towards 0.12 eV/Å. Atoms tagged 0 stayed where the potentials put them, and those tagged 2 moved as one body. The undoped stacks' and crystalline oxides' values were calculated beforehand in the DFT code, with the same PAW files. A threshold shift is the vacuum step of a blank, which is the same stack with a layer of HfO₂, less this stack's.", "check_against_measurements": "This method missed its check: for six elements, differences between mean shifts were 0.32 V off, where 0.25 was allowed and predicting no change gives 0.44. That supports a large change's direction, and not its size. The other quantities are unchecked. No measured shift was compared for Cs. No measured shift was compared for Tl.", "limits": "There is no silicon channel, gate metal or fixed charge, and the layer was put at the interface by hand. The potentials have no explicit long-range electrostatics. PET-MAD's energies favour large dipoles more than r²SCAN's do, so it probably exaggerates differences between layers. The slab's free faces can set its gap. The melt's height is fixed by an assumed volume for each oxide, which the added thickness mostly repeats.", "note": "This is one small glass. Its step scatters from glass to glass by 0.6 to 1.2 V, depending on the layer, so only the mean of many is a prediction. A state's shares are as the DFT code divides it among the atoms, and another division would give other shares.", "zero_of_the_shifts": "The blank only adds HfO₂ to HfO₂, which should shift nothing, yet its vacuum step lies 0.26 ± 0.05 V from that of the stack with no layer, for an unknown cause. So the zero of these shifts is unsure by about that much, and those from the blank were mostly more negative than the measured ones.", "threshold_shift_of_all_cells_V": {"mean": -1.722, "standard_error": 0.103, "cells": 122, "mean_from_the_stack_with_no_layer": -1.457}, "r2SCAN": {"vacuum_step_hafnia_less_silica_eV": -0.261, "slab_gap_eV": 3.409, "highest_filled_state_shares": {"O": 0.61, "Si": 0.0, "Hf": 0.04, "Tl": 0.34, "Cs": 0.02}, "lowest_empty_state_shares": {"O": 0.38, "Si": 0.02, "Hf": 0.12, "Tl": 0.4, "Cs": 0.07}, "threshold_shift_V": -1.328, "largest_force_left_eV_per_angstrom": 0.266, "dopants": {"Cs": {"effective_coordination_number": 4.62, "oxygen_bond_angstrom": 3.14, "share_of_its_oxygens_on_Si": 0.33, "share_of_its_oxygens_on_Hf": 0.67}, "Tl": {"effective_coordination_number": 2.85, "oxygen_bond_angstrom": 2.488, "share_of_its_oxygens_on_Si": 0.0, "share_of_its_oxygens_on_Hf": 1.0}}, "Si_O_Si_bridges": 47, "oxygens_on_one_Si": 2, "O_O_bonds": 0}, "structure_from_the_learned_potentials": {"cell_angstrom": [10.5, 10.5, 30.0], "elements": "O Si O O Si O O O O O O O Si Si O O Si Si O O Si O O O O O O Si Si O Si Si O Si Si Si O Si O O O Si Si O O O O O Si Si O O Si Si O O O O O O Si O O O O Si O O O O Si O O O O Hf O O Hf O O O O O O O Hf O O O O O O Hf O O O O Hf O O O Hf Hf O O Hf Hf O O O O O O O O Hf O Hf O Hf Hf O Hf O Hf O Hf O Hf Hf O Hf O O Hf O Hf Hf O O Hf O Hf Tl O Cs Cs O O Tl Cs O Tl Tl Cs", "tags": "111010100010011100000100100111111011000101011111000100100001010010110010122222112211112221212122112212111122211111121222122221212111212122211211111111111111", "positions_angstrom": [[2.421, 5.384, 10.294], [1.822, 8.152, 12.09], [10.336, 1.858, 11.061], [10.174, 3.996, 5.29], [6.458, 2.024, 13.065], [6.128, 1.006, 5.768], [8.798, 10.248, 11.539], [4.032, 7.667, 8.391], [0.287, 7.834, 7.606], [8.171, 8.088, 7.955], [5.8, 1.071, 10.338], [9.475, 1.37, 5.681], [5.433, 10.312, 6.662], [3.232, 4.164, 9.577], [9.792, 8.461, 9.93], [5.452, 0.689, 12.676], [9.619, 8.668, 8.356], [2.504, 10.096, 6.924], [2.319, 4.42, 5.668], [2.261, 8.677, 6.122], [0.765, 8.012, 6.061], [6.847, 7.058, 9.953], [1.303, 0.606, 6.551], [10.314, 9.224, 5.451], [8.351, 7.634, 12.039], [5.412, 8.695, 6.345], [7.575, 3.194, 5.592], [2.184, 5.25, 11.909], [5.407, 10.286, 11.3], [4.697, 4.226, 10.326], [6.798, 7.406, 11.507], [8.771, 1.294, 11.042], [10.259, 4.142, 9.867], [4.936, 7.294, 7.087], [5.086, 4.695, 11.864], [0.74, 3.168, 10.695], [6.409, 2.52, 7.894], [6.594, 1.3, 8.955], [6.242, 6.45, 7.534], [2.189, 2.892, 9.933], [8.523, 5.543, 8.514], [9.418, 8.766, 11.461], [10.264, 0.127, 6.335], [8.134, 1.396, 9.545], [1.19, 3.937, 12.087], [2.82, 8.902, 13.025], [6.33, 9.189, 19.509], [6.186, 8.895, 11.715], [9.132, 2.937, 5.998], [0.816, 5.0, 5.922], [6.099, 10.469, 8.145], [2.213, 8.087, 10.482], [6.217, 2.586, 6.269], [9.75, 4.507, 8.388], [6.016, 6.067, 12.085], [9.269, 3.171, 7.603], [0.504, 5.069, 7.52], [4.152, 6.164, 6.211], [0.719, 6.55, 5.358], [4.195, 9.648, 10.447], [3.755, 4.588, 6.441], [3.64, 4.982, 12.587], [2.544, 9.824, 8.516], [3.454, 4.271, 8.005], [0.279, 8.742, 12.309], [7.463, 6.754, 8.527], [5.732, 3.423, 12.566], [7.865, 2.027, 12.155], [3.888, 0.28, 6.521], [4.923, 3.544, 5.943], [3.285, 8.737, 9.456], [9.679, 10.195, 7.798], [9.264, 0.727, 21.046], [2.774, 2.473, 22.69], [0.048, 2.465, 22.885], [4.178, 7.715, 23.18], [2.806, 0.716, 24.641], [8.057, 0.717, 24.641], [10.256, 4.183, 19.014], [6.755, 0.945, 20.475], [0.042, 5.962, 22.889], [8.052, 4.216, 24.656], [1.515, 0.708, 20.707], [3.557, 4.261, 21.004], [3.954, 2.142, 18.928], [0.468, 4.437, 17.151], [9.425, 4.212, 23.18], [2.802, 4.214, 24.651], [0.367, 0.71, 24.7], [0.543, 7.411, 17.452], [2.765, 5.959, 22.693], [6.061, 0.847, 17.49], [8.015, 5.96, 22.695], [7.79, 5.771, 20.517], [8.024, 2.476, 22.695], [0.048, 9.46, 22.881], [6.854, 4.004, 20.197], [3.954, 7.736, 20.995], [1.515, 2.464, 24.272], [8.054, 7.713, 24.646], [1.104, 5.642, 19.514], [5.613, 7.72, 24.71], [5.042, 7.759, 18.756], [0.127, 0.729, 19.204], [3.428, 6.383, 18.62], [9.339, 4.172, 21.032], [4.178, 4.216, 23.18], [6.766, 2.468, 24.277], [5.294, 9.464, 22.888], [5.528, 7.906, 16.926], [9.128, 2.411, 18.889], [9.078, 5.945, 18.98], [8.916, 7.735, 20.969], [2.545, 6.2, 15.603], [3.811, 9.512, 18.901], [0.363, 7.713, 24.705], [2.749, 6.106, 20.587], [5.618, 0.716, 24.703], [9.43, 7.711, 23.177], [5.611, 4.216, 24.709], [7.938, 9.634, 20.555], [4.184, 0.718, 23.176], [2.802, 7.713, 24.647], [6.762, 5.965, 24.28], [5.299, 2.468, 22.887], [7.998, 2.496, 20.59], [5.291, 5.968, 22.894], [2.576, 9.447, 20.56], [2.772, 9.463, 22.692], [1.837, 5.948, 17.324], [10.422, 7.736, 19.376], [1.367, 7.729, 20.841], [1.514, 9.46, 24.272], [0.766, 0.982, 17.365], [8.024, 9.463, 22.693], [2.834, 2.358, 20.546], [0.36, 4.212, 24.706], [9.435, 0.712, 23.175], [6.764, 9.465, 24.274], [4.001, 0.633, 21.081], [9.227, 9.528, 19.036], [1.51, 5.96, 24.276], [6.267, 6.52, 19.653], [5.226, 0.528, 19.16], [2.13, 9.475, 16.751], [1.515, 6.567, 12.494], [2.598, 1.166, 13.396], [5.945, 3.83, 17.186], [6.736, 2.056, 14.595], [1.205, 2.838, 19.46], [7.059, 9.696, 16.246], [9.838, 6.845, 14.798], [1.174, 9.398, 19.049], [2.431, 2.549, 16.961], [4.382, 7.34, 14.668], [9.366, 2.108, 15.477]]}, "structure_after_r2SCAN": {"cell_angstrom": [10.5, 10.5, 30.0], "elements": "O Si O O Si O O O O O O O Si Si O O Si Si O O Si O O O O O O Si Si O Si Si O Si Si Si O Si O O O Si Si O O O O O Si Si O O Si Si O O O O O O Si O O O O Si O O O O Si O O O O Hf O O Hf O O O O O O O Hf O O O O O O Hf O O O O Hf O O O Hf Hf O O Hf Hf O O O O O O O O Hf O Hf O Hf Hf O Hf O Hf O Hf O Hf Hf O Hf O O Hf O Hf Hf O O Hf O Hf Tl O Cs Cs O O Tl Cs O Tl Tl Cs", "tags": "111010100010011100000100100111111011000101011111000100100001010010110010122222112211112221212122112212111122211111121222122221212111212122211211111111111111", "positions_angstrom": [[2.434, 5.417, 10.286], [1.847, 8.212, 12.099], [10.328, 1.877, 11.076], [10.174, 3.996, 5.29], [6.464, 2.04, 13.078], [6.128, 1.006, 5.768], [8.82, 10.236, 11.544], [4.032, 7.667, 8.391], [0.287, 7.834, 7.606], [8.171, 8.088, 7.955], [5.773, 1.083, 10.318], [9.475, 1.37, 5.681], [5.433, 10.312, 6.662], [3.235, 4.181, 9.583], [9.784, 8.461, 9.926], [5.455, 0.717, 12.67], [9.619, 8.668, 8.356], [2.504, 10.096, 6.924], [2.319, 4.42, 5.668], [2.261, 8.677, 6.122], [0.765, 8.012, 6.061], [6.83, 7.055, 9.947], [1.303, 0.606, 6.551], [10.314, 9.224, 5.451], [8.337, 7.62, 12.019], [5.412, 8.695, 6.345], [7.575, 3.194, 5.592], [2.203, 5.278, 11.898], [5.386, 10.308, 11.303], [4.714, 4.252, 10.299], [6.781, 7.423, 11.497], [8.772, 1.28, 11.058], [10.25, 4.149, 9.866], [4.936, 7.294, 7.087], [5.104, 4.699, 11.845], [0.728, 3.188, 10.712], [6.409, 2.52, 7.894], [6.594, 1.3, 8.955], [6.242, 6.45, 7.534], [2.183, 2.925, 9.958], [8.523, 5.543, 8.514], [9.42, 8.745, 11.467], [10.264, 0.127, 6.335], [8.127, 1.378, 9.559], [1.143, 4.015, 12.084], [2.816, 9.072, 12.956], [5.95, 7.771, 19.71], [6.196, 8.922, 11.689], [9.132, 2.937, 5.998], [0.816, 5.0, 5.922], [6.099, 10.469, 8.145], [2.206, 8.092, 10.479], [6.217, 2.586, 6.269], [9.75, 4.507, 8.388], [5.98, 6.098, 12.077], [9.269, 3.171, 7.603], [0.504, 5.069, 7.52], [4.152, 6.164, 6.211], [0.719, 6.55, 5.358], [4.21, 9.647, 10.423], [3.755, 4.588, 6.441], [3.644, 4.912, 12.555], [2.544, 9.824, 8.516], [3.454, 4.271, 8.005], [0.273, 8.694, 12.308], [7.463, 6.754, 8.527], [5.789, 3.445, 12.522], [7.867, 2.002, 12.172], [3.888, 0.28, 6.521], [4.923, 3.544, 5.943], [3.283, 8.737, 9.46], [9.679, 10.195, 7.798], [8.85, -0.675, 21.312], [2.352, 1.077, 22.954], [-0.373, 1.068, 23.149], [3.756, 6.318, 23.444], [2.385, -0.68, 24.905], [7.636, -0.68, 24.906], [9.858, 2.795, 19.269], [6.354, -0.448, 20.634], [-0.38, 4.565, 23.154], [7.63, 2.819, 24.92], [1.126, -0.658, 20.971], [3.134, 2.868, 21.265], [3.584, 0.733, 19.141], [0.122, 3.048, 17.428], [9.003, 2.815, 23.445], [2.38, 2.817, 24.915], [-0.054, -0.686, 24.964], [0.131, 6.047, 17.703], [2.344, 4.563, 22.957], [5.774, -0.72, 17.65], [7.594, 4.563, 22.959], [7.398, 4.361, 20.805], [7.603, 1.079, 22.959], [-0.373, 8.063, 23.146], [6.468, 2.605, 20.371], [3.517, 6.341, 21.244], [1.094, 1.068, 24.537], [7.633, 6.316, 24.91], [0.637, 4.301, 19.789], [5.192, 6.323, 24.974], [4.596, 6.327, 19.152], [-0.289, -0.649, 19.508], [2.994, 4.946, 18.911], [8.917, 2.777, 21.301], [3.756, 2.819, 23.444], [6.345, 1.071, 24.542], [4.873, 8.068, 23.153], [5.133, 6.193, 17.314], [8.741, 1.015, 19.18], [8.631, 4.536, 19.235], [8.517, 6.346, 21.223], [2.14, 4.835, 15.836], [3.409, 8.101, 19.136], [-0.058, 6.316, 24.969], [2.29, 4.704, 20.867], [5.196, -0.681, 24.967], [9.008, 6.314, 23.442], [5.189, 2.819, 24.973], [7.519, 8.244, 20.816], [3.762, -0.679, 23.441], [2.381, 6.316, 24.912], [6.34, 4.568, 24.545], [4.878, 1.072, 23.152], [7.581, 1.107, 20.86], [4.87, 4.571, 23.158], [2.177, 8.072, 20.826], [2.351, 8.067, 22.956], [1.429, 4.598, 17.568], [10.021, 6.337, 19.652], [0.951, 6.352, 21.128], [1.093, 8.064, 24.537], [0.314, -0.383, 17.655], [7.603, 8.066, 22.957], [2.477, 0.964, 20.787], [-0.061, 2.815, 24.971], [9.013, -0.684, 23.439], [6.343, 8.068, 24.539], [3.615, -0.775, 21.323], [8.796, 8.158, 19.292], [1.089, 4.563, 24.541], [5.794, 5.145, 20.139], [4.846, -0.875, 19.301], [1.62, 8.16, 17.023], [1.636, 6.61, 12.556], [2.632, 1.294, 13.509], [5.461, 2.914, 17.494], [6.673, 2.102, 14.62], [0.827, 1.495, 19.757], [6.87, 7.826, 16.901], [9.912, 5.586, 14.629], [0.752, 8.016, 19.339], [1.979, 1.159, 17.18], [3.912, 6.397, 15.185], [8.347, 0.501, 16.119]]}, "run_times": ["melt and quench of 2 cells with the learned potential PET-MAD, 64 runs (156 atoms): 1,880 to 4,487 s each on 4 vCPUs (AMD EPYC, Intel Xeon).", "r²SCAN relaxation, 124 runs (156 atoms): 123 to 1,184 s each on 16 vCPUs (AMD EPYC, Intel Xeon).", "HSE06 single point, 4 runs (156 atoms): 455 to 1,571 s each on 16 vCPUs (AMD EPYC, Intel Xeon)."]}